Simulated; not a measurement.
{"formula": "CrV3O9", "space_group": "C2/c", "property": "a calculation that gave no result", "of": {"calculation": "magnetocrystalline anisotropy", "settings": {"functional": "r2SCAN", "self-consistent": false}}, "method": {"name": "magnetocrystalline anisotropy, for the crystal as relaxed in r²SCAN+U (U = 1 eV on Cr and 1 eV on V)", "program": "dft"}, "notes": ["The remaining notes are on the crystal's structure and ground state.", "In our tests on oxides, the gap in r²SCAN with a U missed measured ones by 0.5 eV on average, and was about as often too wide as too narrow.", "r²SCAN+U can choose the wrong magnetic order, or give one to a crystal that really has none."], "structure": {"cell": {"a": 13.934, "b": 6.939, "c": 9.947, "beta": 125.88}, "sites": [["Cr", "4c", 0.25, 0.25, 0], ["V", "4e", 0, 0.4809, 0.25], ["V", "8f", 0.1233, 0.1024, 0.1819], ["O", "4a", 0, 0, 0], ["O", "8f", 0.0745, 0.3309, 0.1967], ["O", "8f", 0.1003, 0.3832, 0.9093], ["O", "8f", 0.1645, 0.0346, 0.8443], ["O", "8f", 0.2339, 0.1266, 0.1638]], "relaxed_in": "r²SCAN+U (U = 1 eV on Cr and 1 eV on V)", "starting_structure": "a calculated one from the Alexandria database"}, "ground_state": {"method": "r²SCAN+U", "program": "dft", "energy_above_hull_meV_per_atom": 16, "magnetic_order": "antiferromagnetic"}, "notes_on_the_results": {"notes": ["The anisotropy is not settled, since second variation comes out unstable, and self-consistent runs alone aren't made for an order of so low a symmetry. The finest k-mesh has 30 points, with a smearing of 0.05 eV. An unstable response may be the method's fault, or the calculated collinear order may be no minimum."]}, "run_times": {"this_calculation": ["r²SCAN single point with force-theorem magnetic anisotropy, stopped by an error, 3 runs (26 atoms, 30 k-points, spin-polarised): 57 s to 2.1 min each on 16 vCPUs (AMD EPYC), summing to 4.1 min.", "r²SCAN single point (26 atoms, 30 k-points, spin-polarised): 25 s on 16 vCPUs (AMD EPYC).", "pymatgen, Ewald sums of magnetic dipoles: 1 s on 4 vCPUs (AMD EPYC).", "Together these used 72 vCPU-minutes."]}}